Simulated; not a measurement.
{"property": "adsorption energy", "adsorbate": "H2O", "adsorbate_name": "water", "adsorbate_formula": "H2O", "surface": "bare θ-TaN(0001), ending in Ta", "series": ["Adsorption of the hydrides of C, N, O and F on bare θ-TaN(0001), ending in Ta, changing the element", "Adsorption of water and the alcohols, ROH, on bare θ-TaN(0001), ending in Ta, changing the group R", "Adsorption of OHx on bare θ-TaN(0001), ending in Ta, changing the number of H", "Adsorption of oxidants on bare θ-TaN(0001), ending in Ta, changing the oxidant", "Adsorption of H2O on the bare close-packed faces of TiN, TaN and WC, changing the compound"], "definition": "The energy of the slab with one adsorbate, less those of the relaxed clean slab and the free adsorbate, so that a negative one means binding. It has no zero-point, thermal or spin–orbit term.", "method": "Plane-wave PAW DFT, with a dipole correction and Gaussian smearing of 0.2 eV, extrapolated to none. r²SCAN+rVV10 relaxed the slabs at a cutoff of 570 eV with a shifted 2×2 mesh, and their energies are single points with a shifted 3×3 mesh. rev-vdW-DF2, vdW-DF2 and RPBE each relaxed the lowest structure and its references again, with no search of its own (so a looser form may be lower in it) and with the slab scaled to its own lattice, at 510 eV (570 for vdW-DF2). The free adsorbate is in a box, at Γ with 0.01 eV of smearing. The DFT code's cutoffs are the middle of a smooth edge, and its single points have its search for lower electronic states. The slab's runs have no spin.", "slab": "The slab was cut from the bulk crystal, with 7 atomic layers, and Ta outermost on both sides. The lowest 3 are held at the bulk's places. Its cell has 48 Ta and 36 N, and one adsorbate on one side, which is 1.12 per nm².", "search": "The learned potential PET-MAD with D3 and another learned potential proposed poses from 208 starts and 24 further moves. DFT took a few steps in 11 trials, and went on to relax 5. The search was for the whole molecule, and didn't look for its reactions, whose products may lie much lower. Starts were put in contact, so a barrier may lie between the gas and a structure here.", "known_errors": "Against 5 measured energies of small molecules on RuO₂, IrO₂ and TiN, r²SCAN+rVV10 failed our check. It missed them by 0.47 eV on average (41% of their mean), mostly binding too strongly. The other methods' errors in the energies were 31% in rev-vdW-DF2, 17% in vdW-DF2 and 36% in RPBE. Against the RPA on its own structures, on Cu, Ru, Mo and TiN, r²SCAN+rVV10 bound molecules more strongly by 0.42 eV on average (44%, in 38 cases), and atoms and radicals by 0.45 eV (12%, in 17). rev-vdW-DF2 did so by 21% and 13%. In 70 random cases, two searches that were at least as thorough as this one differed by over 0.05 eV in five (by up to 1.2 eV, or about 50%), and in a sixth only one of them found a minimum with the molecule whole. So a lower structure is missed in a few per cent or more. In 25 cases, 1.3 to 2 times the area moved the energy by 0.02 eV on average (1%), and 0.19 at most. On ten metallic faces two more held layers moved CO's and O's energies by 0.06 eV on average (2%), and by 0.13 at most.", "notes": ["θ-TaN has the structure of WC, and isn't the usual hexagonal phase, ε. Barrier films are mostly cubic or amorphous.", "The energies here count from a higher, metastable form."], "adsorption_energy_eV": {"r²SCAN+rVV10": -0.93, "rev-vdW-DF2": -0.8, "vdW-DF2": -0.63, "RPBE": -0.43}, "agreement": "The 4 functionals agree on the sign. They span 0.50 eV, or 54% of r²SCAN+rVV10's value.", "lower_product_from_another_start": {"about": "So in r²SCAN+rVV10 the whole adsorbate is at best metastable. The barrier to this wasn't calculated and may be high, and other products may lie lower.", "binding": "It is split into O (bonded to the surface's Ta) and 2 × H (bonded to the surface's Ta). Within the adsorbate 2 O–H bonds opened.", "energy_from_the_same_zero_eV": {"r²SCAN+rVV10": -5.94, "rev-vdW-DF2": -5.37, "vdW-DF2": -5.1, "RPBE": -4.71}}, "log10_of_the_desorption_rate_per_s": {"about": "Only an estimate, which takes the binding energy for the barrier. Its prefactor of 1e15 per second is assumed, and could be off by two or three powers of ten. Each 0.1 eV of error in the energy is about another, and r²SCAN+rVV10 mostly binds too strongly, so the true rate is probably higher, and may lie outside the range. A reaction may come first.", "150 °C": {"r²SCAN+rVV10": 4, "range_over_the_functionals": [4, 10]}, "300 °C": {"r²SCAN+rVV10": 7, "range_over_the_functionals": [7, 11]}}, "in_r²SCAN+rVV10": {"geometry": {"about": "A bond here is a distance within 0.4 Å of the sum of two covalent radii, or 0.3 Å with H.", "binding": "Its O is bonded to 1 Ta of the surface.", "bonds_to_the_surface": {"adsorbate O (which had bonds to 2 H) to surface Ta (which had 3 N among its neighbours)": {"ang": [2.24], "bond_index_ICOBI": [0.37]}}, "height_of_its_lowest_O_over_the_outermost_Ta_ang": 2.32, "its_most_changed_bonds_free_and_adsorbed_ang": {"O–H": [[0.96, 0.971], [0.96, 0.97]]}, "angles_free_and_adsorbed_deg": {"at its bonded O": [[104.4], [107.6]]}, "largest_move_in_the_slab_but_for_H_ang": {"Ta": 0.09}, "shortest_distance_to_its_periodic_images_ang": 8.72}, "parts_of_the_energy_eV": {"straining_the_slab": 0.08, "straining_the_adsorbate": 0.02, "joining_the_two_in_those_shapes": -1.03}, "rVV10's_term_within_the_whole_eV": -0.15, "bader_charges_e": {"net_on_the_adsorbate's_atoms": -0.02, "at_its_closest_bonds_before_and_after": {"adsorbate O (which had bonds to 2 H)": [-1.14, -1.24], "surface Ta (which had 3 N among its neighbours)": [0.79, 0.96]}}, "dipole_of_the_free_adsorbate_debye": 1.84, "work_function_clean_and_covered_eV": [5.23, 4.46], "d_band_centre_of_the_clean_site_from_the_fermi_level_eV": {"Ta": 1.42}, "vibrations": {"about": "Harmonic and unscaled. The slab is fixed. Modes against the surface are rough, and those under 100 cm⁻¹ aren't listed.", "free_per_cm": [3914, 3808, 1639], "adsorbed_per_cm": [3720, 3612, 1558, 550, 453, 309, 140, 114], "change_of_zero_point_energy_on_adsorption_eV": 0.07}, "other_relaxed_structures": [{"binding": "Its O is bonded to 2 Ta of the surface.", "closest_bonds": ["adsorbate O (which had bonds to 2 H) to surface Ta (which had 3 N among its neighbours), 2.41 Å", "adsorbate O (which had bonds to 2 H) to surface Ta (which had 3 N among its neighbours), 2.41 Å"], "energy_from_the_same_zero_eV": -0.86}], "structure": {"about": "In Å, from the slab's nearest atom, with z along the outward normal.", "cell_ang": [[10.15, 0.0, 0.0], [-5.075, 8.79, 0.0], [0.0, 0.0, 26.0]], "adsorbate": ["O -0.07 0.10 2.24", "H 0.84 0.21 2.56", "H -0.40 -0.75 2.57"], "nearest_atoms_of_the_slab": ["Ta 0.00 0.00 0.00", "Ta 2.56 1.48 -0.10", "Ta 0.00 -2.94 -0.10", "Ta -2.56 -1.47 -0.10", "Ta 2.54 -1.48 -0.10", "Ta -2.56 1.46 -0.09", "Ta 0.01 2.95 -0.09", "N -1.68 0.00 -1.54", "N 0.84 1.46 -1.54", "N 0.84 -1.46 -1.55"]}}, "as_the_other_functionals_relaxed_it": {"rev-vdW-DF2": {"lattice_longer_by_percent": 0.3, "bond_from_its_O_to_Ta_ang": 2.26}, "vdW-DF2": {"lattice_longer_by_percent": 2.7, "bond_from_its_O_to_Ta_ang": 2.34}, "RPBE": {"lattice_longer_by_percent": 1.2, "bond_from_its_O_to_Ta_ang": 2.33}}, "orbital_levels_from_the_vacuum_eV": {"about": "An empty level within 1.2 eV of the vacuum is left out.", "r²SCAN+rVV10": {"free_adsorbate": {"highest_filled": -7.59}}}, "runs_below": "They are those on the slab with its adsorbate, and any that ran out of memory. The references' had like inputs, and are left out with their warnings. The first steps were stopped after six on purpose, which the DFT code can call a failure.", "run_times": ["relaxations with a learned potential, and not DFT (87 atoms): 15 s on one shared H100.", "search for poses with the learned potential PET-MAD-S 1.6.0 and D3 (87 atoms): 693 s on 16 vCPUs (AMD EPYC).", "r²SCAN+rVV10 first steps from several poses in the DFT code, 4 runs (87 atoms): 215 to 1,495 s each on 8 vCPUs (AMD EPYC, Intel Xeon).", "r²SCAN+rVV10 relaxation, 3 runs (87 atoms): 96 to 237 s each on 8 vCPUs (AMD EPYC).", "r²SCAN+rVV10 forces at displaced structures, for vibrations, in the DFT code (87 atoms): 1,067 s on 8 vCPUs (AMD EPYC).", "run in the DFT code that needed more memory, 2 runs: 405 to 667 s each on 8 vCPUs (AMD EPYC).", "r²SCAN+rVV10 single point (87 atoms): 414 s on 16 vCPUs (AMD EPYC).", "r²SCAN+rVV10 single point, 4 runs (87 atoms): 363 to 543 s each on 8 vCPUs (AMD EPYC).", "rev-vdW-DF2 relaxation, 2 runs (87 atoms): 147 to 865 s each on 8 vCPUs (AMD EPYC, Intel Xeon).", "rev-vdW-DF2 single point, 2 runs (87 atoms): 97 to 152 s each on 8 vCPUs (AMD EPYC).", "vdW-DF2 relaxation, 2 runs (87 atoms): 148 to 499 s each on 8 vCPUs (AMD EPYC, Intel Xeon).", "vdW-DF2 single point, 2 runs (87 atoms): 153 to 196 s each on 8 vCPUs (AMD EPYC, Intel Xeon).", "RPBE relaxation, 2 runs (87 atoms): 81 to 184 s each on 8 vCPUs (AMD EPYC).", "RPBE single point, 2 runs (87 atoms): 148 to 151 s each on 8 vCPUs (AMD EPYC, Intel Xeon)."]}